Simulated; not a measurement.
{"formula": "MgAg5Ga6", "space_group": "C2/m", "property": "electric field gradients and quadrupole couplings", "method": {"name": "r²SCAN", "program": "dft", "known_error": "In our tests on 74 crystals, 83 quadrupole couplings of various elements lay typically 10% from the measured ones, and within 25% four times in five, though small ones can be far off."}, "notes": ["The gradients are for atoms at rest. Vzz is the tensor's principal value of largest size. A coupling is the size of eQVzz/h, for the isotope's tabulated quadrupole moment Q (Stone, IAEA, INDC(NDS)-0833, 2021). A site's number counts its element's sites in the structure's order."], "caution": "Some of these results are doubtful; see the notes after them.", "values": {"sites": {"Mg": {"Vzz_1e21_V_per_m2": -1.03, "asymmetry": 0.5, "isotope": "25Mg", "quadrupole_coupling_size_MHz": 4.97, "highest_NQR_line_MHz": 1.43}, "Ag1": {"Vzz_1e21_V_per_m2": -4.7, "asymmetry": 0.52}, "Ag2": {"Vzz_1e21_V_per_m2": -5.07, "asymmetry": 0.42}, "Ag3": {"Vzz_1e21_V_per_m2": -3.08, "asymmetry": 0.49}, "Ga1": {"Vzz_1e21_V_per_m2": -6.68, "asymmetry": 0.34, "Vzz_axis": "along its bonds to Ag and Mg", "isotope": "69Ga", "quadrupole_coupling_size_MHz": 27.6, "highest_NQR_line_MHz": 14.1}, "Ga2": {"Vzz_1e21_V_per_m2": -6.31, "asymmetry": 0.57, "Vzz_axis": "towards a neighbouring Ag", "isotope": "69Ga", "quadrupole_coupling_size_MHz": 26.1, "highest_NQR_line_MHz": 13.7}}}, "structure": {"cell": {"a": 4.191, "b": 11.818, "c": 8.566, "beta": 99.75}, "sites": [["Mg", "2a", 0, 0, 0], ["Ag", "2c", 0, 0, 0.5], ["Ag", "4g", 0, 0.333, 0], ["Ag", "4h", 0, 0.3323, 0.5], ["Ga", "4i", 0.4889, 0, 0.7483], ["Ga", "8j", 0.0034, 0.1674, 0.7465]], "relaxed_in": "r²SCAN", "starting_structure": "a calculated one from the Alexandria database"}, "ground_state": {"method": "r²SCAN", "program": "dft", "energy_above_hull_meV_per_atom": 73, "magnetic_order": "none"}, "notes_on_the_results": {"notes": ["By Löwdin's projections, Ga1's p orbital along the axis of Vzz holds 0.97 electrons, and the two across it 0.73 each on average; Ga2's p orbital along the axis of Vzz holds 0.93 electrons, and the two across it 0.72 each on average. These counts move charge from anions to cations, so they compare only between sites with like neighbours, and to about 0.03 electron. In our tests such counts followed large changes of a gradient, but not always those of about 10%.", "At Mg, Ag1, Ag2 and Ag3, a coarser mesh of k-points may change the gradient by up to a quarter, or by 0.04 × 10²¹ V/m² where it is small.", "The remaining notes are on the crystal's structure and ground state.", "Another structure of this formula, one from Alexandria in space group C2/m too but with its atoms arranged differently, lies 8 meV per atom below the crystal."]}, "run_times": {"this_property": ["r²SCAN single point with electric field gradients, 2 runs (12 atoms): 16 s (432 k-points) and 49 s (1,024 k-points) on 16 vCPUs (Intel Xeon).", "r²SCAN single point (12 atoms, 432 k-points): 34 s on 16 vCPUs (Intel Xeon).", "Together these used 26 vCPU-minutes."]}}